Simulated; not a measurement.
{"formula": "La4IrSn2", "space_group": "C2/m", "property": "optical response and colour of a metal", "method": {"name": "r²SCAN", "program": "dft", "known_error": "In our tests on 21 metals, its reflectance near 633 nm missed the measured one by 4 percentage points in the median, but by 19 to 28 in copper, TiN and AuAl₂, and in an earlier test by 38 in VN."}, "notes": ["The spectrum is that of independent particles, without local fields or spin–orbit coupling. The free electrons' damping isn't calculated, but taken as 0.1 eV. The transitions between bands are smeared by 0.1 eV, and their lifetimes, which would smooth peaks and dips, are left out.", "A reflectance is a flat surface's at normal incidence, and the colour is that of its mirror reflection in daylight. They and ε are means over polarisations. The film is free-standing and has that mean ε, and the sunlight is AM1.5G. The sphere is far smaller than the wavelength, and a value for a range is a mean over photon energy.", "r²SCAN misplaces the f levels of La, so the transitions from or to them are unreliable.", "The lowest plasmon is taken as the first energy at which ε₁ rises through zero with an ε₂ under 2, or under 5 if that zero is sharp. The strongest peak of energy loss can lie far higher. Over 8 eV ε₁ often grazes zero, so the plasmon can be many eV wide, and another zero could have counted. Its energy hasn't been tested against measurement."], "structure": {"cell": {"a": 11.928, "b": 4.78, "c": 8.912, "beta": 120.32}, "sites": [["La", "4i", 0.0729, 0, 0.3451], ["La", "4i", 0.3252, 0, 0.9413], ["Ir", "2a", 0, 0, 0], ["Sn", "4i", 0.3622, 0, 0.3498]], "relaxed_in": "r²SCAN", "starting_structure": "a calculated one from the Alexandria database"}, "values": {"unscreened_plasma_energy_of_free_electrons_eV": 2.32, "least_unscreened_plasma_energy_over_polarisations_eV": 1.99, "polarisation_of_plasmon_and_onset": "in the direction in which the crystal conducts best", "lowest_plasmon_eV": 11.92, "interband_onset_eV": null, "reflectance_percent": {"450 nm": 46, "550 nm": 46, "633 nm": 51, "650 nm": 51}, "permittivity_at_633_nm": {"ε1": 3.2, "ε2": 18}, "interband_ε2": {"0.5 eV": 33, "0.75 eV": 24, "1 eV": 24, "1.25 eV": 21, "1.5 eV": 23, "2 eV": 18, "3 eV": 13, "5 eV": 10}, "colour_CIELAB": {"L*": 74, "a*": 3, "b*": 2, "C*": 4}, "sunlight_absorbed_by_an_opaque_piece_percent": 50, "daylight_through_a_10_nm_film_percent": 29, "width_of_hyperbolic_range_eV": 0.0, "absorption_of_a_small_sphere_in_water_um2_per_um3": {"400 to 700 nm": 15, "700 to 1350 nm": 5.1}, "mean_interband_ε2_from_800_to_2500_nm": 24}, "ground_state": {"method": "r²SCAN", "program": "dft", "energy_above_hull_meV_per_atom": 38, "magnetic_order": "none"}, "notes_on_the_results": {"notes": ["The free electrons' plasma energy is 2.32 eV (2.8 at 44° from a, 2.0 along b and 2.0 at 14° from c). The plasmon is given for light polarised in the direction in which the crystal conducts best. That polarisation's ε₁ first rises through zero at 0.70 eV, but with an ε₂ of 29 that is too damped to count as a plasmon. The lowest zero that is sharp, or has little loss, is the plasmon at 11.92 eV.", "For light polarised in the direction in which the crystal conducts best, the ε₂ of the transitions between bands is already over 1 at 0.3 eV, the lowest energy that is looked at, so no onset is given. A clear window, in which it stays under 1 just above the plasmon, is looked for only where the plasmon lies under 5 eV.", "At 633 nm, by axis, ε is −3.2 + 19i nearly perpendicular to the bc plane, 4.1 + 18i along b and 8.8 + 19i at 7° from c. Depending on the polarisation, the reflectance runs from 48 to 56%, a contrast of 9 points by the unrounded values.", "The absorption of a small sphere of it in water has no strong, clear peak between 0.5 and 5 eV, but rises to 51 μm² per μm³ by 5 eV. The sphere's plasmon needs ε₁ near −3.5 and a small ε₂.", "From 2.52 eV to 4.15 eV, ε₁ is negative for one polarisation and positive for another, and that is the widest of several such stretches. But to count as hyperbolic it has to be larger in size than ε₂ in both, and no such range is 0.05 eV wide. Within that stretch it comes nearest at 3.23 eV, where ε is −2.1 + 11i nearly perpendicular to the bc plane and 2.4 + 13i along b."]}, "run_times": {"this_property": ["r²SCAN single point with independent-particle optics (7 atoms, 288 k-points, 159 bands, k·p interpolation between the k-points): 3.0 min on 4 vCPUs (AMD EPYC)."]}}